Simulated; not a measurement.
{"formula": "Ga3AlN4", "space_group": "P-43m", "property": "point defect", "of": {"defect": "Si on Ga's site"}, "method": {"name": "r²SCAN supercell at one k-point, searched from several starting structures in PBEsol, corrected for its size, and set against HSE06's band edges", "program": "VASP 6.6.1, with our DFT code for the band edges and the permittivity, and pydefect 0.10.1 for the correction", "known_error": "Twenty donors' levels were 0.15 eV from measured ones on average, but the seven deeper than 0.1 eV were 0.4 off and the worst 1.4; formation energies were 0.5 eV off for Schottky and Frenkel pairs, nearly all in halides, and a like calculation of neutral oxygen vacancies was 0.8 eV off."}, "notes": ["Charges from +1 to −1 were calculated, in a supercell of 72 atoms whose images lie 10.0 Å apart. There, at one mean-value k-point, away from Γ, VASP relaxed eight defect structures with PBEsol, and then, with r²SCAN, the best at each charge that the defect held. A relaxation stops, often at its first step in the second functional, once it is predicted to gain under 4 meV more in the first or 8 meV in the second, and that gain is counted. One that runs out of steps may have up to 50 meV left. The size correction (after Kumagai and Oba) uses a static permittivity of 9.4.", "The remaining notes are on the crystal's structure and ground state.", "The gap in r²SCAN is typically 20 to 30% too narrow, by our tests."], "caution": "Some of these results are doubtful; see the notes after them.", "values": {"host_band_gap_eV": 3.63, "stable_charges": [1, 0], "transition_levels": [{"charges": "+1/0", "above_valence_band_eV": 3.59, "below_conduction_band_eV": 0.04, "kind": "shallow donor"}], "formation_energy_with_fermi_level_at_valence_band_top_eV": {"+1": -2.38, "0": 1.21}, "formation_energy_with_fermi_level_in_mid_gap_eV": -0.57, "growth_for_these_energies": {"favours_the_defect": "most", "chemical_potentials_from_elements_at_0_K_eV": {"Si": -1.25, "Ga": 0.0}, "in_equilibrium_with": ["the phases into which the crystal would decompose, in its place", "elemental Ga", "solid AlN from the Materials Project", "solid Si₃N₄ from the Materials Project"]}}, "structure": {"cell": {"a": 4.466}, "sites": [["Ga", "3c", 0, 0.5, 0.5], ["Al", "1a", 0, 0, 0], ["N", "4e", 0.2447, 0.2447, 0.2447]], "relaxed_in": "r²SCAN", "starting_structure": "a calculated one from the Open Quantum Materials Database"}, "ground_state": {"method": "r²SCAN", "program": "our DFT code", "energy_above_hull_meV_per_atom": 12, "magnetic_order": "none"}, "notes_on_the_results": {"notes": ["Aligned by the mean electrostatic potential, HSE06's valence-band top lies 0.59 eV below r²SCAN's, and its conduction-band bottom 0.24 eV above r²SCAN's, whose gap is 2.80 eV with the supercell's settings. Unless it is said below, a deep level stays put while those edges move, so its depth changes by that edge's shift.", "The level (+1/0) is shallow: no deeper state of its electron was found by a search that began in PBEsol, and a hydrogen-like model with a calculated band mass of 0.23 free-electron masses binds it by roughly 0.035 eV.", "At a charge of +1, it has 4 N at 1.77 Å, where Ga had 4 N at 1.95 Å.", "These energies put the crystal 12 meV per atom above its competing phases of other formulas, which is within the functional's error, so it is taken as level with them, which narrows the chemical potentials' range or fixes them.", "At a charge of −1 the extra electrons spread widely from each of the search's usual starting structures that settled in PBEsol, whose conduction band lies too low. So three distorted starting structures were relaxed again at a k-point where that band lies 0.93 eV higher. The lowest structure that kept those electrons localised was relaxed in r²SCAN at the usual k-point, and kept them there too.", "With the Fermi level at the valence-band top, the formation energy is 6.85 eV at a charge of −1. By these runs that charge is never stable, and in a larger cell the defect may not keep it.", "N₂ is taken as no richer than at 1000 K and 1 bar, and all else is at 0 K. With the Fermi level less than 2.38 eV above the valence-band top its energy is below zero, so it would form until it had pushed the Fermi level back.", "Only the nearest neighbours are listed, so longer bonds may be left out. HSE06 often makes so wide a gap too narrow, by a few tenths of an eV or, in the widest, by over 2 eV, so levels may lie further from one edge or both than is given, and one just inside the true gap may be missed. The edges' error also passes into the formation energies of charged states, and of those with a shallow or localised carrier.", "The remaining notes are on the crystal's structure and ground state.", "Another structure of this formula, one from the Materials Project in space group Pm, lies 8 meV per atom below the crystal."]}, "run_times": {"this_property": ["Our DFT code, r²SCAN single point (8 atoms, 5×5×5 k-mesh): 5 s on 4 vCPUs (AMD EPYC).", "Our DFT code, HSE06 single point (8 atoms, 5×5×5 k-mesh): 6 s on 16 vCPUs (AMD EPYC).", "Our DFT code, r²SCAN single point with band energies (8 atoms, 256 k-points, bands at 4 k-points): 6 s on 4 vCPUs (AMD EPYC).", "Our DFT code, r²SCAN DFPT Γ-point phonons, permittivity and Born charges with their ground state (8 atoms, 256 k-points, further k-points of its own for the field's response): 11 s on 16 vCPUs (AMD EPYC).", "pydefect, finite-size charge corrections, 8 runs: 2 s each on 4 vCPUs (AMD EPYC), summing to 16 s.", "Its runs, timed or not, include those on the perfect crystal, and any on an element, but not those behind its hull of competing phases."]}}